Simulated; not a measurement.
{"formula": "Cs2LiLaAt6", "space_group": "Fm-3m", "property": "spin–orbit splittings at the band edges", "method": {"name": "r²SCAN with spin–orbit coupling", "program": "dft", "known_error": "In our tests on 11 semiconductors with no atom heavier than tellurium, r²SCAN's split-off energies were typically 5% under the measured ones (in Carrier and Wei, arXiv:cond-mat/0403409), while its gaps are usually too narrow, and its spin splittings have had only one test against measurement (Sakano et al., arXiv:1205.3005)."}, "notes": ["The bands, and so the gap, were made self-consistent with spin–orbit coupling, with no atom moved.", "The crystal has an inversion, which with time reversal keeps every level twofold, so no band's spins are split.", "The ground state's gap with the coupling is from another run, whose band edges were sought in another way.", "Coordinates of k are in the reciprocal axes of the conventional cell.", "The remaining notes are on the crystal's structure and ground state.", "Nearly all the compounds of At from which the hull is built are copies of like elements' compounds, so a missing competing phase is likelier than usual.", "Spin–orbit coupling, left out unless a result names it, is strong in At. In our r²SCAN tests it raised four astatides' formation energies by 0.2 eV per At atom, lowered KAtF₄'s by as much, and narrowed the astatides' gaps by up to 0.9 eV.", "The gap in r²SCAN+rVV10 is typically 20 to 30% too narrow, by our tests.", "With spin–orbit coupling a gap in r²SCAN+rVV10 is usually too narrow, so it needn't be nearer the real one than the gap without."], "caution": "Some of these results are doubtful; see the notes after them.", "structure": {"cell": {"a": 12.412}, "sites": [["Cs", "8c", 0.25, 0.25, 0.25], ["Li", "4a", 0, 0, 0], ["La", "4b", 0.5, 0.5, 0.5], ["At", "24e", 0.2416, 0, 0]], "relaxed_in": "r²SCAN+rVV10", "starting_structure": "a guess, made by putting other elements into another crystal's structure, with its cell estimated from like compounds, by learned potentials and a fit to DFT's volumes"}, "values": {"r²SCAN_gap_without_the_coupling_eV": 3.12, "r²SCAN_gap_with_the_coupling_eV": 2.58, "valence_top_at": "Γ", "conduction_bottom_at": "near k = (0.21, 0, 0)", "valence_spin_splitting_meV": 0, "valence_spin_splitting_coefficient_α_eV_Å": 0, "conduction_spin_splitting_meV": 0, "conduction_spin_splitting_coefficient_α_eV_Å": 0}, "ground_state": {"method": "r²SCAN+rVV10", "program": "dft", "energy_above_hull_meV_per_atom": 23, "magnetic_order": "none"}, "notes_on_the_results": {"notes": ["Without the coupling, the valence edge at Γ is a threefold level. With it, the second pair of levels there lies under 1 meV lower than the first, and the third 122 meV lower. The closest fit to one threefold level has a split-off energy of 122 meV. That doesn't count as a value, since without the coupling another level lies 358 meV lower, and the coupling here may be strong enough to mingle the two.", "Without the coupling, the conduction edge isn't a threefold level that lies clear of the other bands, so it gets no split-off energy."]}, "run_times": {"this_property": ["r²SCAN single point, 2 runs (10 atoms): 14 s (3×3×3 k-mesh) and 27 s (5×5×5 k-mesh) on 4 vCPUs (Intel Xeon).", "r²SCAN single point with band energies, 2 runs (10 atoms, 3×3×3 k-mesh): 16 s (bands at 2 k-points) and 35 s (bands at 22 k-points) on 4 vCPUs (Intel Xeon).", "r²SCAN+SOC single point with band energies (10 atoms, 3×3×3 k-mesh, with a search for the band edges over many further k-points): 97 s on 16 vCPUs (AMD EPYC).", "Together these used 32 vCPU-minutes."]}}